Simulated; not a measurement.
{"formula": "HgCdTe2", "space_group": "P-4m2", "property": "infrared spectrum", "method": {"name": "r²SCAN+rVV10, from the harmonic vibrations at Γ and the Born charges, with the response to a field in r²SCAN", "program": "dft", "known_error": "In our tests of r²SCAN on 200 measured infrared and Raman lines of 41 crystals, half of the frequencies were within 1.6% and nine in ten within 7%, soft ones worst, but no intensity was compared with a measurement."}, "notes": ["By symmetry, the optical modes are A1, seen in Raman spectra alone; and 2B2 + 3E, seen in both Raman and infrared spectra.", "The lines are at their harmonic, transverse frequencies. Stability away from Γ wasn't calculated. Intensities are areas, averaged over directions and for a mole of the formula as it's written. A relative one has the largest as 100, and is null where symmetry forbids the line. Brackets give the direction of the field that is absorbed. Only the main shares of the kinetic energy are given. A line with no motion named may still stretch bonds.", "The remaining notes are on the crystal's structure and ground state.", "The ground state's two gaps alone don't show whether spin–orbit coupling has inverted the bands.", "With spin–orbit coupling a gap in r²SCAN+rVV10 is usually too narrow, unless the bands are inverted, so it needn't be nearer the real one than the gap without."], "caution": "Some of these results are doubtful; see the notes after them.", "structure": {"cell": {"a": 4.615, "c": 6.511}, "sites": [["Hg", "1a", 0, 0, 0], ["Cd", "1c", 0.5, 0.5, 0.5], ["Te", "2g", 0, 0.5, 0.2511]], "relaxed_in": "r²SCAN+rVV10", "starting_structure": "an ordered model of a disordered alloy, made by putting other elements into a structure from the Materials Project or the Crystallography Open Database and relaxing it with the learned potential PET-OMat"}, "values": {"infrared_active_lines": 5, "strongest_line_cm-1": 118, "its_intensity_km_per_mol": 291, "total_intensity_km_per_mol": 565, "highest_polar_longitudinal_frequency_cm-1": 156, "lines": [{"frequency_cm-1": 20, "symmetry": "E (⊥ c)", "relative_intensity": 2, "raman_active": true, "kinetic_energy": "Hg 37%, Cd 32%, Te 31%"}, {"frequency_cm-1": 99, "symmetry": "B2 (∥ c)", "relative_intensity": 17, "raman_active": true, "kinetic_energy": "Hg 65%, Te 22%", "motion": "stretches Hg–Te"}, {"frequency_cm-1": 118, "symmetry": "E (⊥ c)", "relative_intensity": 100, "raman_active": true, "kinetic_energy": "Te 66%, Hg 26%", "motion": "stretches Hg–Te"}, {"frequency_cm-1": 130, "symmetry": "A1", "relative_intensity": null, "raman_active": true, "kinetic_energy": "Te 100%"}, {"frequency_cm-1": 134, "symmetry": "B2 (∥ c)", "relative_intensity": 48, "raman_active": true, "kinetic_energy": "Cd 67%, Te 33%", "motion": "stretches Cd–Te"}, {"frequency_cm-1": 148, "symmetry": "E (⊥ c)", "relative_intensity": 27, "raman_active": true, "kinetic_energy": "Te 59%, Cd 40%", "motion": "stretches Cd–Te"}]}, "ground_state": {"method": "r²SCAN+rVV10", "program": "dft", "energy_above_hull_meV_per_atom": 5, "magnetic_order": "none"}, "notes_on_the_results": {"notes": ["The Born charges, as means over directions and each element's atoms, are 2.89 for Hg, 2.28 for Cd and −2.59 for Te.", "The lowest vibration at Γ, at 20 cm⁻¹, is too near zero to tell whether the crystal would distort.", "Spin–orbit coupling more than halves the gap in r²SCAN+rVV10, so these values, which leave it out, may be far off.", "The remaining notes are on the crystal's structure and ground state.", "In r²SCAN+rVV10, a gap as narrow as this crystal's is often half the real one, or less."]}, "run_times": {"this_property": ["r²SCAN+rVV10 finite-difference Γ-point phonons with their ground state (4 atoms, 256 k-points): 20 s on 16 vCPUs (AMD EPYC).", "r²SCAN DFPT permittivity and Born charges with their ground state (4 atoms, 256 k-points, 1,372-point k-mesh for the density and further k-points of its own for the field's response): 79 s on 4 vCPUs (AMD EPYC).", "Together these used 11 vCPU-minutes."]}}